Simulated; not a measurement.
{"formula": "Cu3SnO4", "space_group": "I-42m", "property": "electric field gradients and quadrupole couplings", "method": {"name": "r²SCAN+U (U = 3 eV on Cu)", "program": "dft", "known_error": "In our tests on 74 crystals, none a known magnet or with a U, 83 quadrupole couplings lay typically 10% from the measured ones, but small ones can be far off, and in four salts with nearly degenerate d orbitals Fe's Mössbauer splittings were mostly 1.6 to 3 times too large."}, "notes": ["The gradients are for atoms at rest. Vzz is the tensor's principal value of largest size. A coupling is the size of eQVzz/h, for the isotope's tabulated quadrupole moment Q (Stone, IAEA, INDC(NDS)-0833, 2021). A site's number counts its element's sites in the structure's order.", "Spin–orbit coupling is left out, which can move the gradients at and beside Sn. In our tests it moved some heavy elements' by next to nothing, and Bi's in Bi₂Se₃ by over half.", "The gradients are those of the magnetic state, whose order, uneven filling of the orbitals or slight distortion can give a site a gradient or an asymmetry that the structure's symmetry forbids. Where it makes a site's atoms differ, the largest is given. An NQR line leaves out the hyperfine field of that order, which would split it.", "The remaining notes are on the crystal's structure and ground state.", "r²SCAN+U can choose the wrong magnetic order, or give one to a crystal that really has none."], "caution": "Some of these results are doubtful; see the notes after them.", "values": {"sites": {"Cu1": {"Vzz_1e21_V_per_m2": -15.8, "asymmetry": 0.0, "Vzz_axis": "along c", "isotope": "63Cu", "quadrupole_coupling_size_MHz": 83.9, "highest_NQR_line_MHz": 42.0}, "Cu2": {"Vzz_1e21_V_per_m2": -0.86, "asymmetry": 0.0, "Vzz_axis": "along c", "isotope": "63Cu", "quadrupole_coupling_size_MHz": 4.57, "highest_NQR_line_MHz": 2.28}, "Sn": {"Vzz_1e21_V_per_m2": 7.03, "asymmetry": 0.0}, "O": {"Vzz_1e21_V_per_m2": 5.48, "asymmetry": 0.53, "isotope": "17O", "quadrupole_coupling_size_MHz": 3.39, "highest_NQR_line_MHz": 0.969}}}, "structure": {"cell": {"a": 4.77, "c": 8.992}, "sites": [["Cu", "2a", 0, 0, 0], ["Cu", "4d", 0, 0.5, 0.25], ["Sn", "2b", 0, 0, 0.5], ["O", "8i", 0.2522, 0.2522, 0.1164]], "relaxed_in": "r²SCAN+U (U = 3 eV on Cu)", "starting_structure": "a guess, made by putting other elements into a known structure and scaling its cell"}, "ground_state": {"method": "r²SCAN+U", "program": "dft", "energy_above_hull_meV_per_atom": 272, "magnetic_order": "ferromagnetic", "kind_of_order_is_decided_in_this_method": false}, "notes_on_the_results": {"notes": ["By Löwdin's projections, Cu1's d orbitals hold 9.44 electrons, and dxy + dx²−y² − (dxz + dyz)/2 − dz² is −0.48, with z along the axis of Vzz; Cu2's d orbitals hold 9.79 electrons, and dxy + dx²−y² − (dxz + dyz)/2 − dz² is −0.01, with z along the axis of Vzz. These counts move charge from anions to cations, so they compare only between sites with like neighbours, and to about 0.03 electron. A positive imbalance makes Vzz more positive, but uneven p orbitals, which aren't counted, often outweigh it.", "At Sn and O, a coarser mesh of k-points may change the gradient by up to a quarter, or by 0.04 × 10²¹ V/m² where it is small.", "The remaining notes are on the crystal's structure and ground state.", "The magnetic order is undecided, since the lowest states are too close to rank with confidence.", "The electrons with a U may settle in several states, and this is the lowest that a search found in this cell.", "The crystal comes out as a metal with its U, which suits insulators: a U favours moments, and an order of charges or orbitals that would open a gap can be missed."]}, "run_times": {"this_property": ["r²SCAN+U single point with electric field gradients, 2 runs (8 atoms, spin-polarised): 44 s (2,025 k-points) and 80 s (3,888 k-points) on 16 vCPUs (AMD EPYC).", "r²SCAN+U single point (8 atoms, 1,024 k-points, spin-polarised): 80 s on 4 vCPUs (AMD EPYC).", "Together these used 38 vCPU-minutes."]}}